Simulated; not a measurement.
{"material": "amorphous SiO₂/largely crystalline HfO₂ with an oxide layer of 75% Y and 25% La", "family": "dipole layers between amorphous silica and largely crystalline hafnia", "design": {"dopant": "Y", "codopant": "La", "share": 25}, "added_cations_1e14_per_cm2": {"La": 1.81, "Y": 5.44}, "method": "Learned potentials made this structure. NEP89 quenched the two films, and PET-MAD relaxed them, and then, with every mass set to 25 u, melted the middle of the stack at 5000 K, held it at 3200 K for 4.5 ps, cooled it to 1400 K in 9 ps and then to 100 K, and relaxed it. r²SCAN at 500 eV (PAW, Γ point, dipole correction) then relaxed it for up to 12 steps, towards 0.12 eV/Å. Atoms tagged 0 stayed where the potentials put them, and those tagged 2 moved as one body. The undoped stacks' and crystalline oxides' values were calculated beforehand in the DFT code, with the same PAW files. A threshold shift is the vacuum step of a blank, which is the same stack with a layer of HfO₂, less this stack's.", "check_against_measurements": "This method missed its check: for six elements, differences between mean shifts were 0.32 V off, where 0.25 was allowed and predicting no change gives 0.44. That supports a large change's direction, and not its size. The other quantities are unchecked. Measured with Y alone, in other stacks: −0.14 V for 0.1 nm of its oxide, and −0.22 V for 0.7 nm (Zheng et al., IEEE Transactions on Electron Devices, 2022).", "limits": "There is no silicon channel, gate metal or fixed charge, and the layer was put at the interface by hand. The potentials have no explicit long-range electrostatics. PET-MAD's energies favour large dipoles more than r²SCAN's do, so it probably exaggerates differences between layers. The slab's free faces can set its gap. The melt's height is fixed by an assumed volume for each oxide, which the added thickness mostly repeats.", "note": "This is one small glass. Its step scatters from glass to glass by 0.6 to 1.2 V, depending on the layer, so only the mean of many is a prediction. A state's shares are as the DFT code divides it among the atoms, and another division would give other shares.", "zero_of_the_shifts": "The blank only adds HfO₂ to HfO₂, which should shift nothing, yet its vacuum step lies 0.26 ± 0.05 V from that of the stack with no layer, for an unknown cause. So the zero of these shifts is unsure by about that much, and those from the blank were mostly more negative than the measured ones.", "threshold_shift_of_all_cells_V": {"mean": -0.357, "standard_error": 0.072, "cells": 128, "mean_from_the_stack_with_no_layer": -0.092}, "r2SCAN": {"vacuum_step_hafnia_less_silica_eV": -1.722, "slab_gap_eV": 3.599, "highest_filled_state_shares": {"Si": 0.0, "O": 0.93, "Hf": 0.0, "Y": 0.05, "La": 0.01}, "lowest_empty_state_shares": {"Si": 0.0, "O": 0.39, "Hf": 0.61, "Y": 0.0, "La": 0.0}, "threshold_shift_V": -0.583, "largest_force_left_eV_per_angstrom": 0.216, "dopants": {"La": {"effective_coordination_number": 4.54, "oxygen_bond_angstrom": 2.421, "share_of_its_oxygens_on_Si": 0.7, "share_of_its_oxygens_on_Hf": 0.3}, "Y": {"effective_coordination_number": 5.26, "oxygen_bond_angstrom": 2.262, "share_of_its_oxygens_on_Si": 0.46, "share_of_its_oxygens_on_Hf": 0.5}}, "Si_O_Si_bridges": 42, "oxygens_on_one_Si": 12, "O_O_bonds": 0}, "structure_from_the_learned_potentials": {"cell_angstrom": [10.5, 10.5, 29.0], "elements": "Si O Si Si Si O O Si O O Si O O O O O Si O Si O O O O Si O Si Si O O O O Si O O O Si Si Si O O O Si Si Si Si O Si O O O O O O Si O O Si O O O O O O O O O Si O O Si O O Hf Hf O O O O Hf O Hf O O O O O O O Hf O O O O Hf Hf O O O Hf Hf O O Hf Hf O O O Hf O O O O O O O Hf Hf O Hf O O O O O O O O Hf O Hf O Hf Hf O O Hf O Hf O Hf O Hf Hf O O Y La O Y O O O O La Y O Y O O Y O O Y O", "tags": "00010100000110000111010101100011010000111011011010101100001101001110101121222121112211121121222212212221221122112221221111221112121121122122111111111111111111111111", "positions_angstrom": [[4.517, 4.554, 6.052], [3.075, 4.313, 6.745], [4.161, 9.939, 6.069], [8.358, 6.9, 11.962], [8.043, 7.101, 6.134], [4.464, 0.498, 10.018], [4.951, 3.144, 5.395], [3.866, 0.668, 8.55], [1.1, 3.578, 8.412], [8.564, 9.489, 8.5], [5.426, 1.963, 6.412], [8.62, 7.781, 10.603], [8.798, 10.448, 11.07], [9.339, 2.092, 8.14], [1.422, 2.11, 6.304], [8.844, 5.83, 5.538], [1.598, 0.598, 6.885], [7.022, 7.525, 12.614], [4.085, 0.021, 11.505], [0.386, 8.967, 10.16], [9.036, 8.365, 6.196], [3.254, 4.989, 10.834], [6.899, 2.22, 6.978], [5.504, 3.554, 15.658], [2.257, 0.732, 8.364], [4.008, 6.418, 10.521], [9.218, 9.212, 10.065], [7.51, 6.721, 7.632], [4.508, 1.939, 7.766], [8.569, 0.456, 6.243], [2.515, 9.986, 11.402], [0.605, 6.697, 13.136], [5.689, 4.797, 7.159], [9.54, 7.143, 13.052], [2.621, 10.382, 5.85], [6.006, 6.187, 7.931], [9.541, 4.578, 6.254], [8.461, 1.982, 6.759], [2.866, 7.597, 10.227], [5.265, 6.215, 9.456], [10.083, 0.62, 13.353], [9.264, 9.726, 7.033], [2.136, 4.368, 11.942], [1.755, 8.57, 10.997], [1.624, 3.633, 6.859], [5.062, 9.372, 12.131], [8.703, 0.821, 12.501], [5.227, 0.574, 5.597], [4.662, 6.763, 11.984], [0.638, 4.596, 5.994], [1.701, 2.891, 11.582], [5.017, 7.252, 7.21], [1.947, 2.446, 18.136], [5.472, 7.917, 12.793], [9.304, 4.631, 7.887], [4.519, 5.859, 5.061], [5.155, 7.275, 5.584], [0.322, 10.137, 7.078], [8.593, 2.482, 12.304], [2.965, 4.278, 13.362], [6.736, 7.377, 5.2], [8.286, 5.288, 11.807], [4.384, 8.617, 5.162], [4.37, 9.854, 7.708], [7.666, 7.327, 16.301], [9.524, 3.639, 10.265], [8.242, 3.719, 11.27], [8.979, 3.137, 5.737], [1.43, 7.926, 12.446], [10.008, 3.449, 8.772], [4.145, 1.305, 12.45], [7.122, 10.147, 16.28], [3.697, 2.954, 22.419], [1.873, 6.592, 19.638], [8.94, 1.543, 21.934], [3.699, 1.582, 23.893], [1.95, 4.072, 22.117], [3.667, 7.963, 20.066], [0.198, 2.957, 22.414], [7.267, 2.454, 20.221], [7.227, 3.904, 18.472], [0.055, 4.492, 16.476], [5.446, 1.543, 21.933], [3.695, 6.842, 23.864], [2.079, 10.139, 18.435], [8.866, 5.244, 18.187], [5.956, 10.254, 18.965], [1.952, 9.329, 22.105], [5.483, 6.585, 19.72], [5.507, 5.286, 18.063], [7.198, 4.402, 23.938], [3.737, 5.472, 19.932], [3.694, 4.4, 23.939], [0.201, 8.212, 22.385], [5.446, 5.55, 23.503], [8.946, 4.069, 22.122], [1.236, 7.572, 17.966], [3.704, 9.638, 23.923], [8.95, 0.287, 23.511], [3.76, 3.995, 18.534], [5.446, 4.07, 22.127], [0.2, 4.402, 23.932], [7.2, 8.208, 22.389], [4.073, 9.431, 18.581], [0.197, 6.842, 23.857], [5.443, 6.797, 21.911], [2.042, 5.034, 18.125], [7.314, 8.987, 17.86], [5.455, 9.326, 22.108], [1.95, 6.802, 21.907], [0.258, 0.2, 20.048], [8.66, 10.325, 18.7], [7.195, 1.584, 23.895], [0.202, 9.64, 23.923], [0.2, 1.583, 23.884], [9.111, 1.407, 19.831], [3.702, 8.209, 22.387], [7.195, 6.842, 23.866], [8.889, 6.572, 19.819], [3.755, 0.262, 20.107], [9.104, 7.879, 18.221], [5.622, 4.835, 14.629], [8.942, 6.798, 21.908], [7.204, 9.639, 23.928], [5.432, 7.888, 17.977], [0.194, 7.954, 20.292], [0.246, 2.71, 20.23], [1.949, 5.55, 23.496], [9.015, 2.641, 18.222], [7.195, 2.956, 22.42], [0.201, 5.415, 19.897], [5.402, 1.432, 19.891], [8.947, 5.55, 23.498], [4.015, 3.814, 16.401], [7.145, 5.318, 20.024], [5.453, 0.288, 23.512], [1.954, 1.546, 21.932], [0.208, 3.98, 18.419], [8.95, 9.327, 22.106], [1.953, 0.288, 23.509], [3.641, 2.753, 20.251], [1.981, 1.273, 19.824], [0.153, 9.273, 18.54], [0.892, 6.368, 14.69], [5.442, 2.721, 18.423], [2.083, 0.657, 16.354], [5.165, 3.451, 12.578], [4.157, 10.278, 16.783], [1.955, 4.308, 15.396], [2.916, 0.088, 14.467], [6.702, 3.506, 10.899], [5.402, 2.224, 14.752], [5.177, 8.076, 14.375], [8.849, 0.952, 15.602], [5.108, 10.492, 14.764], [0.905, 5.417, 12.167], [5.777, 6.609, 16.002], [1.32, 2.301, 15.051], [0.025, 10.204, 16.65], [1.696, 1.298, 13.108], [6.916, 3.594, 16.48], [7.532, 0.443, 13.559], [9.788, 6.556, 16.457], [7.194, 7.893, 20.129]]}, "structure_after_r2SCAN": {"cell_angstrom": [10.5, 10.5, 29.0], "elements": "Si O Si Si Si O O Si O O Si O O O O O Si O Si O O O O Si O Si Si O O O O Si O O O Si Si Si O O O Si Si Si Si O Si O O O O O O Si O O Si O O O O O O O O O Si O O Si O O Hf Hf O O O O Hf O Hf O O O O O O O Hf O O O O Hf Hf O O O Hf Hf O O Hf Hf O O O Hf O O O O O O O Hf Hf O Hf O O O O O O O O Hf O Hf O Hf Hf O O Hf O Hf O Hf O Hf Hf O O Y La O Y O O O O La Y O Y O O Y O O Y O", "tags": "00010100000110000111010101100011010000111011011010101100001101001110101121222121112211121121222212212221221122112221221111221112121121122122111111111111111111111111", "positions_angstrom": [[4.517, 4.554, 6.052], [3.075, 4.313, 6.745], [4.161, 9.939, 6.069], [8.407, 6.906, 11.925], [8.043, 7.101, 6.134], [4.59, 0.474, 9.945], [4.951, 3.144, 5.395], [3.866, 0.668, 8.55], [1.1, 3.578, 8.412], [8.564, 9.489, 8.5], [5.426, 1.963, 6.412], [8.795, 7.803, 10.62], [8.824, 10.496, 10.994], [9.339, 2.092, 8.14], [1.422, 2.11, 6.304], [8.844, 5.83, 5.538], [1.598, 0.598, 6.885], [7.026, 7.519, 12.464], [4.154, 0.071, 11.432], [0.43, 9.108, 9.999], [9.036, 8.365, 6.196], [3.234, 5.105, 10.576], [6.899, 2.22, 6.978], [5.844, 3.61, 15.283], [2.257, 0.732, 8.364], [3.993, 6.532, 10.378], [9.264, 9.259, 10.021], [7.51, 6.721, 7.632], [4.508, 1.939, 7.766], [8.569, 0.456, 6.243], [2.59, 10.043, 11.261], [0.67, 6.773, 12.989], [5.689, 4.797, 7.159], [9.542, 7.068, 13.118], [2.621, 10.382, 5.85], [6.006, 6.187, 7.931], [9.541, 4.578, 6.254], [8.461, 1.982, 6.759], [2.859, 7.698, 10.048], [5.32, 6.292, 9.44], [10.095, 0.896, 13.19], [9.264, 9.726, 7.033], [2.202, 4.497, 11.745], [1.775, 8.674, 10.826], [1.624, 3.633, 6.859], [5.169, 9.462, 12.062], [8.667, 0.89, 12.394], [5.227, 0.574, 5.597], [4.58, 6.894, 11.857], [0.638, 4.596, 5.994], [1.784, 3.01, 11.43], [5.017, 7.252, 7.21], [2.282, 2.629, 17.761], [5.491, 7.957, 12.659], [9.304, 4.631, 7.887], [4.519, 5.859, 5.061], [5.155, 7.275, 5.584], [0.322, 10.137, 7.078], [8.283, 2.507, 12.169], [3.126, 4.524, 13.097], [6.736, 7.377, 5.2], [8.332, 5.306, 11.74], [4.384, 8.617, 5.162], [4.37, 9.854, 7.708], [7.671, 7.263, 16.072], [9.596, 3.61, 10.286], [8.216, 3.78, 11.124], [8.979, 3.137, 5.737], [1.344, 8.052, 12.257], [10.008, 3.449, 8.772], [4.191, 1.442, 12.232], [7.324, 10.136, 16.033], [4.031, 2.963, 22.013], [2.302, 6.622, 19.301], [9.274, 1.552, 21.527], [4.033, 1.591, 23.487], [2.284, 4.081, 21.71], [4.091, 7.956, 19.858], [0.532, 2.966, 22.008], [7.562, 2.428, 19.798], [7.5, 3.891, 18.151], [0.261, 4.439, 16.075], [5.779, 1.552, 21.527], [4.029, 6.851, 23.458], [2.32, 10.421, 18.021], [9.119, 5.205, 17.802], [6.184, 10.152, 18.623], [2.286, 9.338, 21.699], [5.813, 6.586, 19.372], [5.855, 5.243, 17.78], [7.531, 4.412, 23.531], [4.045, 5.46, 19.557], [4.028, 4.409, 23.533], [0.534, 8.221, 21.979], [5.779, 5.559, 23.096], [9.28, 4.078, 21.716], [2.266, 7.99, 17.871], [4.037, 9.647, 23.517], [9.284, 0.296, 23.104], [4.049, 4.002, 18.144], [5.779, 4.079, 21.721], [0.533, 4.411, 23.526], [7.534, 8.218, 21.983], [4.151, 9.36, 18.208], [0.53, 6.851, 23.451], [5.777, 6.806, 21.505], [2.365, 5.165, 17.644], [7.547, 8.918, 17.554], [5.788, 9.336, 21.702], [2.283, 6.811, 21.5], [0.562, 0.218, 19.667], [8.952, 10.255, 18.341], [7.528, 1.593, 23.488], [0.535, 9.649, 23.517], [0.533, 1.592, 23.478], [9.408, 1.377, 19.424], [4.035, 8.218, 21.98], [7.528, 6.851, 23.459], [9.265, 6.581, 19.374], [3.995, 0.255, 19.718], [9.619, 7.796, 17.64], [5.996, 4.866, 14.232], [9.275, 6.807, 21.501], [7.538, 9.648, 23.522], [5.58, 7.841, 17.656], [0.479, 7.963, 19.857], [0.534, 2.739, 19.82], [2.283, 5.559, 23.089], [9.336, 2.591, 17.803], [7.528, 2.965, 22.014], [0.554, 5.465, 19.436], [5.679, 1.355, 19.467], [9.281, 5.559, 23.092], [4.392, 4.062, 16.027], [7.5, 5.314, 19.698], [5.786, 0.297, 23.106], [2.287, 1.555, 21.525], [0.526, 4.011, 18.005], [9.284, 9.336, 21.7], [2.287, 0.297, 23.103], [3.957, 2.76, 19.86], [2.274, 1.38, 19.433], [0.543, 9.316, 18.148], [1.093, 6.472, 14.51], [5.7, 2.67, 18.0], [2.387, 0.744, 15.962], [5.245, 3.537, 12.26], [4.409, 10.326, 16.481], [2.231, 4.46, 15.145], [3.1, 0.061, 14.105], [6.738, 3.718, 10.53], [5.58, 2.268, 14.454], [5.213, 8.09, 14.234], [9.017, 1.043, 15.508], [5.396, 10.518, 14.518], [0.942, 5.516, 11.993], [5.757, 6.569, 15.75], [1.719, 2.433, 14.729], [0.323, 10.299, 16.316], [1.785, 1.359, 12.858], [7.251, 3.58, 16.113], [7.571, 0.36, 13.443], [9.656, 6.359, 15.877], [7.57, 7.892, 19.622]]}, "run_times": ["melt and quench of 2 cells with the learned potential PET-MAD, 64 runs (164 atoms): 2,254 to 5,238 s each on 4 vCPUs (AMD EPYC, Intel Xeon).", "r²SCAN relaxation, 128 runs (164 atoms): 128 to 759 s each on 16 vCPUs (AMD EPYC, Intel Xeon).", "HSE06 single point, 4 runs (164 atoms): 476 to 512 s each on 16 vCPUs (AMD EPYC)."]}